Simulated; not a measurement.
{"formula": "TmAl3(BO3)4", "space_group": "R32", "property": "Seebeck coefficient against doping and temperature", "of": {"carriers": "holes"}, "method": {"name": "Boltzmann equation at a constant relaxation time, on r²SCAN's bands with spin–orbit coupling", "program": "VASP 6.6.1 and BoltzTraP2 26.3.1", "known_error": "In our only tests with gaps over 1 eV in r²SCAN, on three oxides and TiCoSb, whose gaps reach 2.2 eV, it fell short of all 14 measured coefficients, typically by a third."}, "notes": ["The bands are VASP's, with its own PAW files, since our DFT code can't give spin–orbit coupling with the PAW files that we made to hold 4f in the core. So their gap without the coupling can differ from the ground state's.", "BoltzTraP2 interpolated the bands from 85 k-points that symmetry leaves distinct, and misses further points near the edges by about 1 meV.", "Each mass is that of one parabolic band with as many holes and the same conductivity or Seebeck coefficient.", "The values without an axis are for grains of all orientations side by side.", "While one sign of carrier conducts, the coefficient depends on how the relaxation time changes with energy, and not on its length. The second set of values has scattering in proportion to the density of states, which in doped crystals missed measurements by more, nearly always falling short, and sometimes had the wrong sign.", "Doping only moves the Fermi level in the static crystal's bands, which is crude at 10²¹ per cm³. Phonon drag and polarons are left out, and whether the crystal can be so doped or so heated isn't calculated.", "The remaining notes are on the crystal's structure and ground state.", "Tm is calculated as trivalent, with its 4f electrons held in the core, so their moment and levels are left out. Its PAW file is pslibrary's, regenerated with an added f projector that was set by agreement with VASP.", "Tm's empty 4f level may really lie below the conduction band, and narrow the gap.", "The gap in r²SCAN is usually too narrow, unless a real 4f level lies inside it."], "caution": "Some of these results are doubtful; see the notes after them.", "structure": {"cell": {"a": 9.261, "c": 7.19}, "sites": [["Tm", "3a", 0, 0, 0], ["Al", "9d", 0.4445, 0, 0], ["B", "3b", 0, 0, 0.5], ["B", "9e", 0.5562, 0, 0.5], ["O", "9e", 0.1488, 0, 0.5], ["O", "9e", 0.408, 0, 0.5], ["O", "18f", 0.0327, 0.8173, 0.186]], "relaxed_in": "r²SCAN", "starting_structure": "a measured one from the Crystallography Open Database"}, "values": {"net_doping_per_cm3": [1e+18, 1e+19, 1e+20, 1e+21], "seebeck_coefficient_microvolt_per_K": {"300 K": [814, 616, 417, 217], "600 K": [913, 715, 517, 323], "900 K": [969, 771, 572, 375]}, "seebeck_coefficient_with_scattering_by_density_of_states_microvolt_per_K": {"300 K": [949, 751, 554, 369], "600 K": [991, 793, 594, 392], "900 K": [969, 771, 572, 369]}, "seebeck_coefficient_by_axis_microvolt_per_K": {"a": {"300 K": [815, 617, 418, 218], "600 K": [914, 716, 518, 324], "900 K": [964, 766, 568, 371]}, "c": {"300 K": [808, 610, 411, 209], "600 K": [908, 711, 513, 320], "900 K": [997, 800, 602, 407]}}, "conductivity_over_relaxation_time_1e18_per_ohm_m_s": {"300 K": [0.00066, 0.0066, 0.065, 0.6], "600 K": [0.00052, 0.0052, 0.052, 0.51], "900 K": [0.00066, 0.0066, 0.066, 0.67]}, "conductivity_over_relaxation_time_by_axis_1e18_per_ohm_m_s": {"a": {"300 K": [0.00085, 0.0085, 0.085, 0.78], "600 K": [0.00069, 0.0069, 0.069, 0.68], "900 K": [0.00086, 0.0086, 0.086, 0.88]}, "c": {"300 K": [0.00027, 0.0027, 0.026, 0.24], "600 K": [0.0002, 0.002, 0.019, 0.19], "900 K": [0.00026, 0.0026, 0.026, 0.27]}}, "fermi_level_below_the_valence_band_top_eV": {"300 K": [-0.21, -0.15, -0.09, -0.03], "600 K": [-0.45, -0.33, -0.21, -0.09], "900 K": [-0.69, -0.51, -0.34, -0.15]}, "conductivity_mass_in_electron_masses": {"300 K": [43, 43, 43, 47], "600 K": [54, 54, 54, 55], "900 K": [43, 43, 43, 42]}, "seebeck_mass_in_electron_masses": {"300 K": [12, 12, 12, 11], "600 K": [13, 13, 13, 13], "900 K": [13, 13, 13, 13]}, "highest_power_factor_over_relaxation_time_1e10_W_per_m_K2_s": {"300 K": 2.8, "600 K": 5.4, "900 K": 9.5}, "doping_at_that_power_factor_per_cm3": {"300 K": 1e+21, "600 K": 1e+21, "900 K": 1e+21}, "seebeck_coefficient_at_that_power_factor_microvolt_per_K": {"300 K": 217, "600 K": 323, "900 K": 375}, "gap_of_these_bands_eV": 6.4}, "ground_state": {"method": "r²SCAN", "program": "our DFT code", "energy_above_hull_meV_per_atom": 0, "magnetic_order_without_4f_moments": "none"}, "notes_on_the_results": {"notes": ["The holes are so heavy that they may hop rather than move in bands, which the calculation assumes.", "The bands have a gap of 6.40 eV, against a gap of 6.42 eV without spin–orbit coupling. The 4f electrons of Tm are held in the core. That leaves out their moments, which would scatter the carriers, and their levels, which may lie in the gap and trap them.", "Within 0.3 eV of their top, the valence bands have maxima at the zone-boundary point k = (0.5, 0.5, 0) (one valley), at Γ (one valley, in one spin–orbit branch, 0.09 eV lower) and at Γ (one valley, 0.10 eV lower). Here k is in the reciprocal axes of the conventional cell. Valleys with a barrier of under 15 meV between them count as one. Where the coupling parts the spins, a valley that is named for a point may lie beside it.", "The highest power factor is sought among the dopings of 10¹⁷ to 10²¹ per cm³ that give the coefficient the carriers' own sign, and leave the Fermi level within 0.5 eV of the gap. At 300, 600 and 900 K it is still rising at one of those limits."]}, "run_times": {"this_property": ["VASP, r²SCAN single point, 2 runs (20 atoms): 61 s (28 k-points, light settings) and 3.0 min (5×5×5 k-mesh) on 4 vCPUs.", "VASP, r²SCAN single point with band energies (20 atoms, 4×4×4 k-mesh, bands at 145 k-points): 14 min on 4 vCPUs (Intel Xeon).", "VASP, r²SCAN+SOC single point with band energies, 2 runs (20 atoms, 4×4×4 k-mesh): 20 min (bands at 34 k-points) and 40 min (bands at 91 k-points) on 16 vCPUs (AMD EPYC).", "BoltzTraP2, band interpolation and Boltzmann transport (20 atoms, 26 bands, 85 irreducible k-points): 9 s on 4 vCPUs (Intel Xeon).", "BoltzTraP2, band interpolation and search for valleys (20 atoms, 26 bands, 85 irreducible k-points): 2 s on 4 vCPUs (Intel Xeon).", "Together these used 17 vCPU-hours."]}}